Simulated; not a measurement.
{"formula": "B3S3Br3", "space_group": "P2_1/c", "property": "spin–orbit splittings at the band edges", "method": {"name": "r²SCAN with spin–orbit coupling", "program": "dft", "known_error": "In our tests on 11 semiconductors with no atom heavier than tellurium, r²SCAN's split-off energies were typically 5% under the measured ones (in Carrier and Wei, arXiv:cond-mat/0403409), while its gaps are usually too narrow, and its spin splittings have had only one test against measurement (Sakano et al., arXiv:1205.3005)."}, "notes": ["The bands, and so the gap, were made self-consistent with spin–orbit coupling, with no atom moved.", "The crystal has an inversion, which with time reversal keeps every level twofold, so no band's spins are split.", "Coordinates of k are in the reciprocal axes of the conventional cell.", "The remaining notes are on the crystal's structure and ground state.", "In a crystal of molecules, the gap in r²SCAN+rVV10 was typically 35 to 45% narrower than by G₀W₀ in our tests."], "structure": {"cell": {"a": 13.724, "b": 4.012, "c": 17.821, "beta": 115.58}, "sites": [["B", "4e", 0.1215, 0.2098, 0.1664], ["B", "4e", 0.2612, 0.0294, 0.5941], ["B", "4e", 0.3345, 0.0218, 0.7746], ["S", "4e", 0.132, 0.2157, 0.5707], ["S", "4e", 0.2155, 0.2171, 0.7731], ["S", "4e", 0.3704, 0.588, 0.1919], ["Br", "4e", 0.012, 0.508, 0.3477], ["Br", "4e", 0.2869, 0.5596, -0.0017], ["Br", "4e", 0.4429, 0.5834, 0.3841]], "relaxed_in": "r²SCAN+rVV10", "starting_structure": "a measured one from the Crystallography Open Database"}, "values": {"r²SCAN_gap_without_the_coupling_eV": 3.66, "r²SCAN_gap_with_the_coupling_eV": 3.61, "valence_top_at": "zone-boundary point k = (0.5, 0, 0)", "conduction_bottom_at": "zone-boundary point k = (0, 0.5, 0.5)", "valence_spin_splitting_meV": 0, "valence_spin_splitting_coefficient_α_eV_Å": 0, "conduction_spin_splitting_meV": 0, "conduction_spin_splitting_coefficient_α_eV_Å": 0}, "ground_state": {"method": "r²SCAN+rVV10", "program": "dft", "energy_above_hull_meV_per_atom": 0, "magnetic_order": "none"}, "notes_on_the_results": {"notes": ["Without the coupling, neither edge is a threefold level that lies clear of the other bands, so no split-off energy is given.", "The remaining notes are on the crystal's structure and ground state.", "Its volume ends 6% smaller than in the measured structure from which it began. The calculation leaves out thermal and zero-point expansion."]}, "run_times": {"this_property": ["r²SCAN single point, 2 runs (36 atoms): 7 s (18 k-points) and 14 s (56 k-points) on 16 vCPUs (AMD EPYC).", "r²SCAN single point with band energies, 3 runs (36 atoms, 18 k-points): from 10 s (bands at 11 k-points) to 20 s (bands at 43 k-points) on 16 vCPUs (AMD EPYC), summing to 49 s.", "r²SCAN+SOC single point with band energies (36 atoms, 18 k-points, with a search for the band edges over many further k-points): 38 s on 16 vCPUs (AMD EPYC).", "Together these used 29 vCPU-minutes."]}}